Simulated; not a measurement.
{"fragment": "Si2H6", "formula": "Si2H6", "covered_by": "Me-amd*, 4 in the cell, or 2.5 a nm²", "abbreviations": {"Me-amd": "N,N'-dimethylacetamidinate, C4H9N2"}, "face": "Ir(111)", "about": "Part of a network of reactions for the thermal atomic layer deposition of Ir on itself. The slab was cut from the crystal at rev-vdW-DF2's lattice (a = 3.859 Å), and is 11.1 Å thick, with its lowest 67% of atoms held. In rev-vdW-DF2's tests of this slab with Cl, CO and an adatom, a finer k-mesh than the energies' moved an energy of adsorption by up to 0.02 eV (1.0%), a wider cell (where the site was the same) by 0.05 eV (2.3%), and more held layers by 0.06 eV (2.9%), where the percentages are of those energies' mean size.", "method": "Plane-wave PAW DFT in our DFT code. rev-vdW-DF2 made the structures and vibrations, from starts that learned potentials proposed, and r²SCAN+rVV10, optB88-vdW and RPBE are single points on those structures. optB88-vdW is close kin to rev-vdW-DF2, so their agreement shows little. RPBE has no dispersion, so it binds large fragments too weakly, to the slab and to each other. A star marks what is adsorbed. Energies are electronic, with no zero-point energy unless they say so. PET-MAD ran with D3 dispersion. The slab is Ir150, with its lowest 100 atoms held, in a cell of 1.61 nm² by 32.5 Å, with a dipole correction. Its k-mesh is 2×2 shifted for structures and 3×3 shifted for energies, which are extrapolated from a Gaussian smearing of 0.2 eV. Each energy had a search for lower electronic states. rev-vdW-DF2's also tested for a magnet, and the other methods have spin only where it found one. In a bond or a structure the slab's atoms are marked (s) and the layer's (l), and z is from the slab's highest atom under the layer alone. Atoms count as bonded within 1.22 times the sum of their covalent radii plus 0.1 Å, and hollows of different stacking aren't told apart. Wavenumbers are with the slab held still, so by the reduced mass the stretch of a bond to one of its atoms is too low, by up to about half where that atom is much the lighter. The layer is held still too, so the stretch of a heavy atom's bond to one of its light atoms can be several times too low. The layer's copies are spectators, and whatever the equation names is added to them. Every structure has that same count, which stay whole on the slab but are arranged anew, and its energy is taken against the layer alone, as its own search arranged it, which needn't be the lowest way. What is added can squeeze the spectators into the rest of a small cell, which can cost more than on a wide face at this coverage. Only a metal atom that is added, bare or in a complex, may bond to spectators, and not if one of its ligands is their like. Any other bond to one counts as another species, and so as another step. Whether such a layer would form, or last at a process's temperature, isn't tested here.", "the_layer_alone_in_rev-vdW-DF2": {"copies_by_their_bonds": {"N to 1 Ir (×2)": 4}}, "known_errors": ["Against 9 binding energies of H, O and small molecules on Ru, Rh and Ir, derived from measurements, the mean absolute error was 0.33 eV (29% of the mean size) in rev-vdW-DF2, 0.49 (43%) in r²SCAN+rVV10, 0.33 (29%) in optB88-vdW and 0.29 (25%) in RPBE. In rev-vdW-DF2, all of them were too strong. RPBE's error is mostly that of NH₃ and two alkanes, which it binds too weakly or not at all. In rev-vdW-DF2, 7 differences between them of over 0.2 eV (0.61 on average) were 25% off, and 100% had the right sign. So rev-vdW-DF2 missed our pass mark (0.2 eV and 25%, with differences under 50% off and 85% right in sign). Trends between faces are barely tested. No measured case had a halogen, a precursor or a large ligand, or was on Mo or a compound.", "That check is of clean faces. Among spectators only two values were checked, water's binding among O on Ru and CO's barrier to burning among O on Rh (with 0.44 of a layer, against the measured 0.5), and the mean absolute error was 0.18 eV (20% of the mean size) in rev-vdW-DF2, 0.33 (37%) in r²SCAN+rVV10, 0.18 (21%) in optB88-vdW and 0.27 (30%) in RPBE. These are too few for a pass.", "A lower arrangement may exist. A fragment that is no step's reactant has seldom had such a start.", "Of 161 random states and tops on covered faces, a search twice as long from another seed found one lower by over 0.1 eV for 29 (18%), by 1.12 eV at most, and only a higher one for 25. It found one for 1 of the 2 that had none.", "In 14 random cases with no spin in the narrower cells, VASP's r²SCAN+rVV10 gave the saddles' heights over their two ends within 0.008 eV of this program's on average (1.0% of their mean size), and 0.04 eV at worst."], "search": "The learned potential PET-MAD relaxed 56 starts, and then 32 changes to the lowest. The starts brought the free molecule down onto the layer or into a hole in it, so a lower form may lie behind a barrier. Some were set aside, as it broke up (37 starts). Another learned potential relaxed the lowest again. DFT relaxed 4 of the proposed structures.", "reaction": "Si2H6(g) → Si2H6*", "its_energy_eV": {"covered": {"rev-vdW-DF2": -0.44, "r²SCAN+rVV10": -0.48, "optB88-vdW": -0.59, "RPBE": 0.37, "range": "0.96 eV, 204% of their mean size (0.15 eV without RPBE)", "signs": "differ, but only by RPBE's"}}, "in_rev-vdW-DF2": {"bonded": "it lies clear of the slab", "bonds_to_the_slab_Å": "none, and the nearest contact is 3.10 Å", "own_bonds_Å": {"Si1–H2": 1.49, "Si1–H3": 1.5, "Si1–H4": 1.5, "Si1–Si5": 2.35, "Si5–H6": 1.5, "Si5–H7": 1.5, "Si5–H8": 1.5}, "bader_charge_e": -0.01, "bader_charges_e": {"Si1": 1.87, "H2": -0.65, "H3": -0.65, "H4": -0.66, "Si5": 1.99, "H6": -0.65, "H7": -0.65, "H8": -0.62}, "work_function_eV": {"the_layer_alone": 3.1, "with_it": 3.27}, "wavenumbers_cm-1": "43 47 51 59 73 111 208 361 385 416 602 610 802 881 903 911 917 925 2106 2128 2131 2138 2145 2166", "to_the_nearest_spectators_Å": ["Si5–H(l) 2.98", "Si5–H(l) 3.16", "H3–H(l) 3.43"], "structure_Å": "Si1 0.00 0.00 5.04; H2 1.47 -0.08 4.81; H3 -0.63 -1.18 4.37; H4 -0.24 -0.14 6.51; Si5 -0.87 2.04 4.26; H6 -0.11 3.16 4.90; H7 -2.30 2.16 4.70; H8 -0.78 2.15 2.77; H(l) -2.39 -0.24 3.08; H(l) 2.26 2.19 3.85; H(l) -1.27 -4.50 3.78"}, "notes": ["On the clean face it relaxed to SiH2* + SiH* + 3 H*.", "Some of the clean face's values are from a cell of another width."], "doubts": ["Some of these results are doubtful; see the notes after them."], "notes_on_the_results": {"doubts": ["On PET-MAD 37 of 56 starts of Si2H6* broke up, so it may split where it reaches the slab, as most of those starts put it in a ready hole in the layer. Its state is only the lowest that stayed whole."]}, "run_times": ["a search for a fragment's layers with the learned potential PET-MAD (270 atoms): 10,262 s on 16 vCPUs (AMD EPYC).", "anneals by molecular dynamics, and relaxations with a learned potential, and not DFT (210 atoms): 48 s on one shared H100.", "relaxations with a learned potential, and not DFT, 2 runs (210 to 218 atoms): 1 to 2 s each on one shared H100.", "rev-vdW-DF2 relaxation of a slab in our DFT code, 8 runs (210 to 218 atoms): 317 to 1,277 s each on 16 vCPUs (AMD EPYC).", "rev-vdW-DF2 single point on a slab in our DFT code, with a search for lower electronic states, 2 runs (210 atoms): 819 to 1,086 s each on 32 vCPUs (AMD EPYC, Intel Xeon).", "a search for a fragment's poses with the learned potential PET-MAD (158 atoms): 569 s on 16 vCPUs (AMD EPYC).", "a search for a fragment's poses among spectators with the learned potential PET-MAD (218 atoms): 1,754 s on 16 vCPUs (Intel Xeon).", "r²SCAN+rVV10 single point on a slab in our DFT code, with a search for lower electronic states, 2 runs (210 to 218 atoms): 431 to 964 s each on 32 vCPUs (AMD EPYC, Intel Xeon).", "optB88-vdW single point on a slab in our DFT code, with a search for lower electronic states, 2 runs (210 to 218 atoms): 139 to 192 s each on 32 vCPUs (AMD EPYC).", "RPBE single point on a slab in our DFT code, with a search for lower electronic states, 2 runs (210 to 218 atoms): 121 to 130 s each on 32 vCPUs (AMD EPYC).", "rev-vdW-DF2 single point on a slab in our DFT code, with a search for lower electronic states (210 atoms): 264 s on 16 vCPUs (Intel Xeon).", "a run of our DFT code that needed more memory (218 atoms): 1,012 s on 32 vCPUs (AMD EPYC).", "rev-vdW-DF2 single point on a slab in our DFT code, with a search for lower electronic states (218 atoms): 958 s on 60 vCPUs (AMD EPYC).", "rev-vdW-DF2 force constants of an adsorbate by finite differences in our DFT code, 2 runs (218 atoms): 2,333 to 2,557 s each on 16 vCPUs (Intel Xeon)."]}